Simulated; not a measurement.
{"formula": "MgCdSn2P4", "space_group": "I-4", "property": "electronic permittivity and Born charges", "method": {"name": "HSE06 perturbation theory, with the ions held, on the structure from r²SCAN+rVV10", "program": "dft", "known_error": "In our tests of HSE06 on 19 crystals without moments, the electronic permittivity was typically 2% from the measured one, and at worst 35% too low."}, "notes": ["The structure's stability wasn't tested in HSE06.", "The values leave out spin–orbit coupling.", "The remaining notes are on the crystal's structure and ground state.", "The gap in r²SCAN+rVV10 is typically 20 to 30% too narrow, by our tests."], "caution": "Some of these results are doubtful; see the notes after them.", "values": {"electronic_permittivity": null, "refractive_index": null, "principal_refractive_indices": null, "birefringence": null, "reflectance_below_the_gap": null, "electronic_polarisability_Å3_per_formula_unit": null, "electronic_permittivity_tensor": null, "born_charges_e": null}, "structure": {"cell": {"a": 5.9, "c": 11.491}, "sites": [["Mg", "2a", 0, 0, 0], ["Cd", "2c", 0, 0.5, 0.25], ["Sn", "2b", 0, 0, 0.5], ["Sn", "2d", 0, 0.5, 0.75], ["P", "8g", 0.2447, 0.2529, 0.6236]], "relaxed_in": "r²SCAN+rVV10", "starting_structure": "a calculated one from the Open Quantum Materials Database"}, "ground_state": {"method": "r²SCAN+rVV10", "program": "dft", "energy_above_hull_meV_per_atom": 0, "magnetic_order": "none"}, "notes_on_the_results": {"notes": ["The numbers that follow are only as calculated, and are too unsure to count as results. The response to a field didn't converge with the k-points of our usual mesh, and a run on a finer one gave no result.", "Electronic permittivity ε∞, with the ions held: 8.10 in the plane of a and b and 8.33 along c, with a mean of 8.18. Well below the gap and above the vibrations, the mean gives a refractive index of 2.860, and the birefringence is 0.040, with the higher index for a field along c.", "Born charges in e, as means over directions: Mg +1.88 (principal values +1.66, +1.99 and +1.99), Cd +2.00 (principal values +1.76, +2.11 and +2.11), Sn1 +2.64 (principal values +2.46, +2.46 and +2.99), Sn2 +2.63, P −2.28.", "Where the gap without exact exchange is narrow or closed, as it is here, HSE06's electronic permittivity can be far off."]}, "run_times": {"this_property": ["HSE06 single point (8 atoms, 36 k-points): 55 s on 16 vCPUs (Intel Xeon).", "HSE06 DFPT permittivity and Born charges with their ground state (8 atoms, 36 k-points): 15 min on 16 vCPUs (Intel Xeon).", "r²SCAN DFPT permittivity and Born charges with their ground state (8 atoms, 36 k-points): 83 s on 4 vCPUs (Intel Xeon).", "r²SCAN DFPT permittivity and Born charges with their ground state (8 atoms, 128 k-points, 720-point k-mesh for the field's response in a reduced basis): 6.8 min on 16 vCPUs (AMD EPYC).", "HSE06 DFPT permittivity and Born charges with their ground state, unfinished (8 atoms, 147 k-points): 5.0 h on 16 vCPUs (AMD EPYC).", "Together these used 86 vCPU-hours."]}}